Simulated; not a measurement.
{"formula": "MgRhSn", "space_group": "P4/nmm", "property": "Mössbauer parameters", "of": {"nucleus": "119Sn"}, "method": {"name": "r²SCAN", "program": "dft", "known_error": "In our tests its isomer shifts missed 27 measured ones by 0.12 mm/s on average, and its splittings were typically a quarter off, and too large for tin(II)."}, "notes": ["The parameters are for atoms at rest. Velocities are for the γ ray of 23.87 keV. The splitting has the sign of eQVzz, for the excited level's tabulated quadrupole moment Q of −132 mb (Stone, IAEA, INDC(NDS)-0833, 2021).", "The isomer shift is against CaSnO₃ or SnO₂, from the density at the nucleus by a straight line that is fitted to the measured shifts of 27 sites. How well it ranks similar crystals hasn't been tested.", "Spin–orbit coupling is left out, which can move the gradients at and beside Sn. In our tests it moved some heavy elements' by next to nothing, and Bi's in Bi₂Se₃ by over half."], "values": {"sites": {"Sn": {"isomer_shift_mm_per_s": 1.82, "quadrupole_splitting_mm_per_s": 0.73, "Vzz_1e21_V_per_m2": -8.81, "asymmetry": 0, "Vzz_axis": "along c (towards a neighbouring Mg)"}}}, "structure": {"origin_choice": 2, "cell": {"a": 4.29, "c": 6.351}, "sites": [["Mg", "2c", 0.25, 0.25, 0.275], ["Rh", "2a", 0.75, 0.25, 0], ["Sn", "2c", 0.25, 0.25, 0.7419]], "relaxed_in": "r²SCAN", "starting_structure": "a calculated one from the Alexandria database"}, "ground_state": {"method": "r²SCAN", "program": "dft", "energy_above_hull_meV_per_atom": 10, "magnetic_order": "none"}, "notes_on_the_results": {"notes": ["By Löwdin's projections, Sn's valence shell holds 1.59 s and 3.26 p electrons, of which the p orbital along the axis of Vzz holds 1.18 electrons, and the two across it 1.04 each on average. These counts move charge from anions to cations, so they compare only between sites with like neighbours, and to about 0.03 electron. In our tests an imbalance of under 0.2 electron followed the gradient poorly. In a few test crystals an s electron was worth about +3.6 mm/s of shift, and a p electron −0.4."]}, "run_times": {"this_property": ["r²SCAN single point with electric field gradients (6 atoms, 3,388 k-points): 12 s on 16 vCPUs (AMD EPYC).", "r²SCAN single point with electric field gradients (6 atoms, 1,620 k-points): 17 s on 4 vCPUs (AMD EPYC).", "r²SCAN single point (6 atoms, 720 k-points): 12 s on 4 vCPUs (AMD EPYC).", "Together these used 5.1 vCPU-minutes."]}}